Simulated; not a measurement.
{"material": "amorphous Si₅₃B₂₅Sr₂₂ oxynitride with 42% N", "nominal_atomic_percent": {"B": 10.56, "N": 24.26, "O": 33.5, "Si": 22.38, "Sr": 9.29}, "how_its_cells_were_made": "The learned potential PET-MAD-S 1.6 cooled 6 melts of about 102 atoms (starting temperature 3900 to 4400 K) at 110 to 120 K/ps, with its pressure corrected to DFT's, to 45% of their starting temperature, and then to 300 K in a few ps. VASP, in r²SCAN+rVV10 without spin, then relaxed each glass's atoms and volume at 0 K. Springs kept the hot anions from pairing. So fast a quench leaves more disorder than a real glass has, and the composition may really crystallise or unmix.", "caution": "Some of these results are doubtful; see the notes after them.", "cell": "Number 2 of 6. One cell's values scatter about the glass's.", "atoms_in_the_cell": {"B": 10, "N": 24, "O": 33, "Si": 22, "Sr": 10}, "structure": {"method": "A learned potential's quench, last relaxed in r²SCAN+rVV10 by our DFT code.", "cubic_cell_side_angstrom": 11.035, "positions_angstrom": {"B": [[7.67, 3.32, 4.33], [10.46, 4.28, 7.74], [0.12, 3.67, 10.64], [8.99, 2.35, 5.94], [10.33, 5.62, 0.86], [3.5, 5.94, 9.95], [0.06, 7.91, 10.88], [3.72, 8.63, 5.43], [1.93, 1.93, 4.61], [2.55, 6.78, 3.87]], "N": [[3.2, 6.43, 0.14], [2.62, 2.74, 3.81], [9.94, 0.98, 10.06], [8.71, 3.48, 5.31], [1.21, 1.0, 5.21], [3.28, 9.58, 0.95], [9.09, 8.59, 1.6], [8.32, 1.38, 1.27], [8.28, 7.97, 3.77], [3.8, 5.44, 8.79], [5.55, 8.35, 0.04], [3.01, 0.24, 7.1], [5.4, 10.63, 7.2], [1.19, 8.53, 0.38], [10.28, 4.29, 0.43], [2.04, 5.54, 4.25], [10.83, 8.83, 4.1], [6.65, 4.37, 4.23], [7.14, 6.15, 1.89], [2.97, 7.09, 2.47], [6.66, 8.32, 8.29], [0.95, 2.84, 10.05], [9.17, 8.7, 6.38], [3.99, 9.86, 4.79]], "O": [[6.55, 8.79, 5.62], [0.26, 7.19, 6.4], [8.11, 10.2, 10.53], [6.12, 3.72, 8.68], [5.58, 6.51, 4.24], [2.24, 4.44, 1.78], [0.99, 11.03, 1.64], [10.8, 6.58, 11.0], [2.76, 7.75, 4.88], [4.66, 1.37, 9.09], [5.5, 2.73, 0.4], [7.75, 6.41, 5.89], [7.52, 2.17, 3.6], [3.93, 9.85, 9.4], [6.35, 0.04, 2.83], [9.8, 6.06, 2.1], [0.51, 1.0, 7.96], [8.02, 7.55, 10.42], [4.74, 4.94, 2.2], [9.43, 4.46, 8.46], [5.31, 0.11, 0.2], [8.86, 1.32, 6.65], [4.89, 1.46, 5.3], [0.38, 4.33, 6.92], [1.55, 0.1, 10.13], [4.29, 8.18, 6.63], [7.2, 1.43, 9.83], [0.18, 3.78, 3.36], [0.6, 9.84, 6.6], [6.31, 6.05, 9.49], [5.51, 5.36, 6.76], [10.22, 8.7, 10.09], [8.96, 10.8, 3.36]], "Si": [[1.67, 10.24, 0.44], [6.09, 5.5, 2.97], [2.7, 7.93, 0.97], [7.98, 8.05, 5.45], [5.44, 5.12, 8.43], [8.47, 0.79, 10.77], [7.76, 0.75, 2.7], [1.74, 4.12, 3.36], [4.14, 11.03, 8.34], [5.75, 8.95, 7.07], [4.32, 0.09, 5.86], [8.47, 7.07, 2.28], [1.35, 0.3, 6.74], [3.34, 5.59, 1.67], [6.44, 7.7, 9.83], [8.82, 8.84, 11.01], [0.46, 1.29, 9.6], [9.44, 9.22, 3.25], [10.77, 8.62, 5.8], [4.63, 9.71, 10.89], [5.63, 1.5, 10.44], [6.37, 5.63, 5.42]], "Sr": [[9.39, 10.52, 8.07], [1.8, 10.07, 3.63], [10.7, 2.0, 1.84], [9.03, 6.9, 8.2], [6.42, 1.99, 7.16], [4.94, 2.14, 2.88], [7.51, 4.04, 10.79], [10.37, 5.52, 4.69], [5.66, 8.86, 2.94], [2.34, 6.01, 6.72]]}}, "density": {"method": "The volume that VASP's r²SCAN+rVV10 gave after the learned potential's quench.", "known_error": "It was 4% from the measured density (root mean square) in 45 oxide glasses and dense films.", "g_per_cm3": 3.05}, "thermal_conductivity": {"method": "Calculated by the harmonic theory of Allen and Feldman, in r²SCAN+rVV10 without spin, by our plane-wave PAW DFT code. That relaxed the cell's atoms again at its volume, to 0.003 eV/Å, and found its force constants by perturbation theory, at 500 eV and Γ. They were interpolated to 4×4×4 wavevectors, with the long-ranged forces of the Born charges. A mode's diffusivity sums its couplings to the others by the heat flux, and we gave that sum's delta function a Gaussian's standard deviation of 1.5 meV, which is four spacings of the lower half of the modes. The modes have Bose–Einstein statistics, and the structure is frozen at every temperature. Anharmonicity, the long free paths of sound waves, any electrons' heat and a film's interfaces are left out.", "known_error": "It usually reads low, and it failed its check on films. For about 55 bulk oxide glasses at room temperature, it gave a median 0.8 of the measured value, and 0.65 to 1.1 for eight in ten. About a quarter of those were measured as diffusivities, which we multiplied by our own heat capacities. For 19 oxide and nitride films the median was 0.8 too, but that range was 0.5 to 1.6, and it predicted the changes between one laboratory's films no better than assuming none. In–Zn and In–Ga–Zn oxides read 0.45 to 0.75, and no oxide of Hf or Zr could be checked. Other temperatures are nearly unchecked, and the cold values can be much lower still, as Si₃N₄'s was at 100 K.", "at_300_k_w_per_m_k": 0.682, "along_x_y_and_z_at_300_k_w_per_m_k": [0.655, 0.677, 0.715], "by_temperature_w_per_m_k": {"100 K": 0.34, "150 K": 0.469, "200 K": 0.562, "250 K": 0.631, "300 K": 0.682, "400 K": 0.752, "500 K": 0.796, "600 K": 0.824}}, "dielectric_response": {"method": "Perturbation theory in r²SCAN+rVV10 by our DFT code, on a shifted 2×2×2 mesh, with the ions' part from the harmonic modes at Γ. One soft mode can dominate that part in a cell.", "known_error": "These weren't themselves checked against measurements. In 356 oxide cells both constants were a median 2% above those of a method in VASP, whose static constant erred by about 25% against measured oxides. That one was 1.6 to 1.8 times too high for five of nine films with much La or Zr, and only 0.4 to 0.6 of the four highest measured constants, those of Nb₂O₅, SrTa₂O₆, LaLuO₃ and a bismuth borate.", "electronic_dielectric_constant": 2.99, "static_dielectric_constant": 7.53, "mean_born_charges_e": {"B": 1.89, "N": -2.13, "O": -1.84, "Si": 3.11, "Sr": 2.46}}, "notes_on_the_results": {"caution": ["In this cell, as last relaxed in r²SCAN+rVV10 by our DFT code, boron has only two neighbours within 2 Å at 5 of 10 sites. The learned potential's fast quench often leaves such atoms, which a real glass needn't have. In r²SCAN+rVV10, cells with them typically have a harmonic mode at 1,800 to 2,100 cm⁻¹, which cells without them lack."]}, "run_times": ["r²SCAN+rVV10 relaxation, perturbation theory with a field and Allen–Feldman sums in our DFT code (99 atoms): 438 s on 16 vCPUs (AMD EPYC)."]}